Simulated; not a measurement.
{"series": "A metal's adatom takes a ligand from the terrace and desorbs (the metal and its face: Au on Au(111); the atoms of that element that it already has: 2; its other ligands, which are O atoms: 0; the atoms of that element on the cell's terrace: 4)", "what_changes": "the element that it takes", "about": "These values are gathered from the members' own records, and the series may have further members that aren't given here. A pair of members is compared in the methods that have both. The methods disagree on it if two put it in opposite orders, each by more than any stated margin, and it's otherwise too close to tell if one is within that margin. Signs are counted likewise. A percentage is null where the mean size is within the margin. Agreement between methods doesn't show that they're right.", "quantities": [{"quantity": "the barrier to the ligand's uptake, from the lowest earlier minimum, in eV"}, {"quantity": "the reaction energy of the ligand's uptake, to the lowest adsorbed product found, in eV", "methods_and_checks": ["Plane-wave PAW DFT on slabs in the DFT code, with no zero-point terms. A learned potential proposed the structures, r²SCAN+rVV10 converged them, and any other method is a single point on those. This sort of step hasn't been checked against measurements. In a related check of 14 measured bonds of H, O, Cl and I atoms to metals, r²SCAN+rVV10 overbound by a mean 12% (28% in the four with a halogen), where RPBE erred by 5%. RPBE has no dispersion term, so can put a state that dispersion binds, as it does a large adsorbed molecule, far too high. The methods' agreement is therefore also counted without it."]}, {"quantity": "the desorption energy of the lowest adsorbed product found, in eV", "methods_and_checks": ["Plane-wave PAW DFT on slabs in the DFT code, with no zero-point terms. A learned potential proposed the structures, r²SCAN+rVV10 converged them, and any other method is a single point on those. This sort of step hasn't been checked against measurements. In a related check of 14 measured bonds of H, O, Cl and I atoms to metals, r²SCAN+rVV10 overbound by a mean 12% (28% in the four with a halogen), where RPBE erred by 5%. RPBE has no dispersion term, so can put a state that dispersion binds, as it does a large adsorbed molecule, far too high. The methods' agreement is therefore also counted without it."], "agreement": {"margin": 0.03, "all methods but RPBE": {"on_each_pair's_order": {"agree": 1, "disagree": 0}}, "all methods": {"on_each_pair's_order": {"agree": 0, "disagree": 1}}, "rev-vdW-DF2 against r²SCAN+rVV10": {"on_each_pair's_order": {"agree": 1, "disagree": 0}, "mean_difference": -0.52, "mean_absolute_difference_as_percent_of_the_mean_size": 17.1}, "RPBE against r²SCAN+rVV10": {"on_each_pair's_order": {"agree": 0, "disagree": 1}, "mean_difference": -1.93, "mean_absolute_difference_as_percent_of_the_mean_size": 63.4}}}, {"quantity": "the reaction energy, to the product in the gas, in eV", "methods_and_checks": ["Plane-wave PAW DFT on slabs in the DFT code, with no zero-point terms. A learned potential proposed the structures, r²SCAN+rVV10 converged them, and any other method is a single point on those. This sort of step hasn't been checked against measurements. In a related check of 14 measured bonds of H, O, Cl and I atoms to metals, r²SCAN+rVV10 overbound by a mean 12% (28% in the four with a halogen), where RPBE erred by 5%. RPBE has no dispersion term, so can put a state that dispersion binds, as it does a large adsorbed molecule, far too high. The methods' agreement is therefore also counted without it."], "agreement": {"margin": 0.03, "all methods but RPBE": {"on_each_pair's_order": {"agree": 1, "disagree": 0}}, "all methods": {"on_each_pair's_order": {"agree": 0, "disagree": 0, "too_close_to_tell": 1}}, "rev-vdW-DF2 against r²SCAN+rVV10": {"on_each_pair's_order": {"agree": 1, "disagree": 0}, "mean_difference": -0.575, "mean_absolute_difference_as_percent_of_the_mean_size": 15.6}, "RPBE against r²SCAN+rVV10": {"on_each_pair's_order": {"agree": 0, "disagree": 0, "too_close_to_tell": 1}, "mean_difference": -2.01, "mean_absolute_difference_as_percent_of_the_mean_size": 54.5}}}]}